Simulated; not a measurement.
{"formula": "NbPdCu4", "space_group": "F-43m", "property": "electric field gradients and quadrupole couplings", "method": {"name": "r²SCAN", "program": "dft", "known_error": "In our tests on 74 crystals, 83 quadrupole couplings of various elements lay typically 10% from the measured ones, and within 25% four times in five, though small ones can be far off."}, "notes": ["The gradients are for atoms at rest. Vzz is the tensor's principal value of largest size. A coupling is the size of eQVzz/h, for the isotope's tabulated quadrupole moment Q (Stone, IAEA, INDC(NDS)-0833, 2021)."], "values": {"sites": {"Nb": {"Vzz_1e21_V_per_m2": 0.0}, "Pd": {"Vzz_1e21_V_per_m2": 0.0}, "Cu": {"Vzz_1e21_V_per_m2": -4.39, "asymmetry": 0.0, "Vzz_axis": "along ⟨111⟩", "isotope": "63Cu", "quadrupole_coupling_size_MHz": 23.3, "highest_NQR_line_MHz": 11.7}}}, "structure": {"cell": {"a": 6.764}, "sites": [["Nb", "4a", 0, 0, 0], ["Pd", "4c", 0.25, 0.25, 0.25], ["Cu", "16e", 0.6247, 0.6247, 0.6247]], "relaxed_in": "r²SCAN", "starting_structure": "a calculated one from the Alexandria database"}, "ground_state": {"method": "r²SCAN", "program": "dft", "energy_above_hull_meV_per_atom": 16, "magnetic_order": "none"}, "notes_on_the_results": {"notes": ["Among the atoms of Cu, Vzz lies along 4 different directions.", "By Löwdin's projections, Cu's d orbitals hold 9.72 electrons, and dxy + dx²−y² − (dxz + dyz)/2 − dz² is −0.05, with z along the axis of Vzz. These counts move charge from anions to cations, so they compare only between sites with like neighbours, and to about 0.03 electron. A positive imbalance makes Vzz more positive, but uneven p orbitals, which aren't counted, often outweigh it."]}, "run_times": {"this_property": ["r²SCAN single point with electric field gradients, 2 runs (6 atoms): 15 s (13×13×13 k-mesh) and 26 s (17×17×17 k-mesh) on 4 vCPUs (AMD EPYC).", "r²SCAN single point (6 atoms, 11×11×11 k-mesh): 12 s on 4 vCPUs (AMD EPYC).", "Together these used 3.5 vCPU-minutes."]}}